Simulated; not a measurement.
{"formula": "Mg3BN3", "space_group": "P6_3/mmc", "property": "surface energy and band edges", "of": {"face": "(1 1 -2 0)", "termination": "Mg3BN3, with Mg3BN3 at 1.77 Å beneath it as cut"}, "method": {"name": "r²SCAN on a slab, with HSE06 for the band edges that are marked so", "program": "dft", "known_error": "In our tests on ten faces, ionisation energies were on average 0.4 eV off in HSE06 and 0.8 in r²SCAN, and up to 1.1 and 1.7 too low (MgO), and seven faces' affinities 0.3 and 0.4 eV off on average, and up to 0.9 and 1.2; the surface energy is untested."}, "notes": ["The cut breaks 12.2 Mg–N (2.04 to 2.13 Å) bonds per nm², for the two new faces together.", "The slab is bare and stoichiometric. A learned potential (PET-OMat) chose its cut and starting positions, from which r²SCAN relaxed it, with its middle held. A reconstruction may have been missed.", "The remaining notes are on the crystal's structure and ground state.", "The gap in r²SCAN is typically 20 to 30% too narrow, by our tests."], "caution": "The crystal's structure or ground state is in some doubt; see the notes after the results.", "values": {"surface_energy_J_per_m2": 1.2, "ionisation_energy_eV": 4.33, "electron_affinity_eV": 2.5, "ionisation_energy_hse06_eV": 4.8, "electron_affinity_hse06_eV": 2.27, "gap_at_face_eV": 1.83, "tensile_surface_stress_averaged_over_directions_N_per_m": 0.0, "outer_atoms_move_out_from_slab_middle_A": {"Mg": -0.11, "B": -0.04, "N": -0.08}}, "structure": {"cell": {"a": 3.535, "c": 16.005}, "sites": [["Mg", "2b", 0, 0, 0.25], ["Mg", "4f", "1/3", "2/3", 0.1227], ["B", "2a", 0, 0, 0], ["N", "2c", "1/3", "2/3", 0.25], ["N", "4e", 0, 0, 0.0837]], "relaxed_in": "r²SCAN", "starting_structure": "a measured one from the Crystallography Open Database", "slab": {"atoms": 126, "thickness_A": 15.9, "surface_cell": {"a": 6.12, "b": 16.0, "gamma": 90.0}}}, "ground_state": {"method": "r²SCAN", "program": "dft", "energy_above_hull_meV_per_atom": 16, "magnetic_order": "none"}, "notes_on_the_results": {"notes": ["The remaining notes are on the crystal's structure and ground state.", "Only estimates put some other structures of this formula higher, so one may still be lower. They rest partly on a stored DFT result in the DFT code's r²SCAN+rVV10, shifted by a fit to the scale of the DFT code's r²SCAN, and partly on a structure that a learned potential relaxed, and DFT didn't."]}, "run_times": {"this_property": ["The learned potential PET-OMat, first guess at the structure, which DFT may not use (14 atoms): 8 s on 4 vCPUs (Intel Xeon).", "The learned potential PET-OMat, screening and relaxations of candidate slabs, 4 runs (at most 128 atoms): from 64 s (1 face) to 12 min (15 faces) on 16 vCPUs, summing to 19 min.", "r²SCAN relaxation in a fixed cell, 7 runs (cell with vacuum): from 54 s (56 atoms, 5 k-points, 4 steps) to 8.3 h (168 atoms, 18 k-points, 15 steps) on 16 vCPUs (AMD EPYC), summing to 9.1 h.", "r²SCAN single point, 14 runs: from 3 s (14 atoms, 1,280 k-points) to 15 min (112 atoms, 32 k-points, cell with vacuum) on 16 vCPUs, summing to 50 min.", "r²SCAN single point, 7 runs: from 7 s (14 atoms, 72 k-points) to 44 s (28 atoms, 36 k-points, cell with vacuum) on 4 vCPUs, summing to 2.4 min.", "r²SCAN single point, 2 runs (168 atoms, 32 k-points, cell with vacuum): 20 to 23 min each on 32 vCPUs (AMD EPYC).", "r²SCAN single point with band energies, 2 runs (cell with vacuum): 2.1 min (84 atoms, 12 k-points, bands at 23 k-points) and 4.5 min (126 atoms, 8 k-points, bands at 14 k-points) on 16 vCPUs (AMD EPYC).", "r²SCAN single point with band energies, 2 runs (14 atoms, bands at 1 k-point): 2 s (72 k-points) and 3 s (98 k-points) on 4 vCPUs (AMD EPYC).", "r²SCAN single point with band energies (168 atoms, 32 k-points, bands at 17 k-points, cell with vacuum): 35 min on 32 vCPUs (AMD EPYC).", "HSE06 single point, 3 runs: from 12 s (14 atoms, 98 k-points) to 21 min (84 atoms, 2 k-points, cell with vacuum) on 16 vCPUs (AMD EPYC), summing to 26 min.", "HSE06 single point (112 atoms, 6 k-points, cell with vacuum): 82 min on 32 vCPUs (AMD EPYC).", "Together these used 258 vCPU-hours.", "These runs were for 5 cuts of its faces together."]}}